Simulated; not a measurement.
{"formula": "Ba3Cu2O5", "space_group": "Immm", "property": "phonon spectrum", "method": {"name": "harmonic phonons by finite displacements in r²SCAN", "program": "The DFT code for the forces and phonopy 4.13 for the interpolation, with our own scripts for the force constants and sums", "known_error": "In our tests of r²SCAN on magnetic insulators, mostly with a U, the highest optical frequency at Γ, without any longitudinal shift, was typically 1% from the measured one and at worst 35% (17 crystals), and the entropy, which lacks the spins' part, up to 22% too low (4)."}, "notes": ["The force constants are from frozen waves at 9 distinct wavevectors, on a superlattice that is at least 11 Å across.", "Its magnetic state has less symmetry than its space group, as has any distortion that comes with it, which can split modes, and where it makes two kinds of one named point, the softer is listed.", "The LO–TO splitting is from Born charges and ε∞ found by perturbation theory with PBEsol+U, on the crystal as relaxed in PBEsol+U, with a U of 7 eV on Cu, so the longitudinal modes and the highest frequency are less sure than the rest.", "The optical frequencies at Γ are without the shift of the longitudinal modes.", "The sums over the modes are given whether or not the crystal survives to each temperature, and leave out anharmonicity, thermal expansion and the spins' part.", "An instability between the calculated wavevectors could be missed, as could a weak one to a uniform strain.", "The Debye temperature is that of a Debye spectrum with the same mean frequency, and can lie far from the usual one, which rests on the sound waves.", "The dispersion's lines are in the reciprocal axes of the conventional cell, and run from Γ up to the wave that doubles the primitive cell. A point with * is interpolated, which is least sure for the lowest branches, and can make a real mode imaginary. At ζ = 0 the longitudinal modes have their shift for that direction. The moments make some equivalent directions unlike. Each line is only one of those, and its indices don't say which.", "Wavevectors q are in the reciprocal axes of the conventional cell.", "The remaining notes are on the crystal's structure and ground state.", "r²SCAN can choose the wrong magnetic order, or give one to a crystal that really has none."], "caution": "The crystal's structure or ground state is in some doubt; see the notes after the results.", "values": {"has_imaginary_modes": false, "highest_frequency_cm-1": 529, "optical_frequencies_at_gamma_cm-1": [69, 72, 76, 79, 128, 137, 138, 142, 146, 155, 159, 168, 194, 199, 209, 273, 285, 289, 290, 299, 359, 386, 390, 395, 430, 483, 491], "highest_longitudinal_frequency_at_gamma_cm-1": 529, "frequencies_at_zone_boundary_cm-1": {"q = (0, 0, 1)": [32, 38, 45, 52, 72, 83, 88, 89, 137, 145, 148, 148, 157, 168, 170, 193, 201, 224, 273, 285, 288, 291, 300, 365, 386, 395, 402, 453, 511, 529], "q = (0, 1/2, 1/2)": [73, 79, 83, 85, 93, 108, 116, 131, 143, 144, 162, 188, 209, 210, 214, 221, 230, 231, 244, 250, 253, 264, 282, 300, 386, 413, 430, 463, 463, 479], "q = (1/2, 1/2, 0)": [83, 96, 99, 106, 108, 115, 120, 133, 133, 150, 155, 178, 195, 198, 211, 212, 214, 239, 239, 249, 262, 285, 296, 313, 314, 363, 369, 432, 440, 471], "q = (1/2, 0, 1/2)": [83, 84, 89, 89, 94, 96, 111, 122, 126, 147, 152, 161, 169, 174, 208, 257, 258, 292, 301, 304, 317, 344, 353, 354, 377, 394, 404, 438, 454, 482]}, "dispersion_cm-1": {"(ζ, 0, 0)": {"ζ = 0": [0, 0, 0, 69, 72, 76, 79, 128, 137, 142, 146, 155, 159, 161, 180, 199, 205, 209, 273, 285, 290, 299, 359, 386, 390, 395, 406, 430, 483, 491], "ζ = 1/2*": [83, 84, 86, 89, 94, 96, 114, 121, 127, 147, 152, 160, 171, 173, 207, 257, 258, 292, 301, 305, 317, 345, 350, 353, 381, 394, 404, 435, 456, 482], "ζ = 1": [32, 38, 45, 52, 72, 83, 88, 89, 137, 145, 148, 148, 157, 168, 170, 193, 201, 224, 273, 285, 288, 291, 300, 365, 386, 395, 402, 453, 511, 529]}, "(0, ζ, 0)": {"ζ = 0": [0, 0, 0, 69, 72, 76, 79, 128, 137, 138, 142, 154, 155, 159, 168, 194, 199, 209, 282, 285, 289, 299, 336, 359, 386, 390, 418, 430, 483, 491], "ζ = 1/2*": [73, 79, 83, 85, 92, 109, 115, 132, 143, 144, 162, 188, 208, 210, 214, 221, 230, 231, 244, 248, 254, 264, 282, 300, 388, 409, 435, 459, 466, 479], "ζ = 1": [32, 38, 45, 52, 72, 83, 88, 89, 137, 145, 148, 148, 157, 168, 170, 193, 201, 224, 273, 285, 288, 291, 300, 365, 386, 395, 402, 453, 511, 529]}, "(0, 0, ζ)": {"ζ = 0": [0, 0, 0, 69, 72, 76, 79, 128, 137, 138, 142, 146, 159, 168, 183, 194, 199, 209, 273, 285, 289, 290, 299, 374, 386, 390, 395, 465, 483, 529], "ζ = 1/2*": [19, 23, 41, 57, 64, 80, 85, 112, 137, 143, 144, 147, 158, 168, 175, 193, 200, 218, 273, 285, 288, 290, 299, 369, 386, 395, 397, 457, 499, 529], "ζ = 1": [32, 38, 45, 52, 72, 83, 88, 89, 137, 145, 148, 148, 157, 168, 170, 193, 201, 224, 273, 285, 288, 291, 300, 365, 386, 395, 402, 453, 511, 529]}}, "density_of_states": {"bin_width_cm-1": 40, "percent_of_modes": [0, 5, 18, 13, 11, 11, 8, 10, 4, 8, 3, 6, 2, 0]}, "mean_frequency_cm-1": 231, "mean_frequency_by_element_cm-1": {"Ba": 110, "Cu": 201, "O": 315}, "debye_temperature_of_the_mean_frequency_K": 442, "widest_gap_cm-1": 0, "zero_point_energy_meV_per_atom": 42.9, "vibrational_free_energy_meV_per_atom": {"50 K": 43, "100 K": 40, "200 K": 25, "298 K": 1, "600 K": -114, "1000 K": -325}, "vibrational_entropy_J_per_K_mol_atoms": {"50 K": 2.4, "100 K": 8.3, "200 K": 19.4, "298 K": 27.8, "600 K": 44.1, "1000 K": 56.6}, "isochoric_heat_capacity_J_per_K_mol_atoms": {"50 K": 5.2, "100 K": 12.3, "200 K": 19.5, "298 K": 22.1, "600 K": 24.2, "1000 K": 24.7}, "isochoric_specific_heat_at_298_K_J_per_g_K": 0.357, "mean_on_site_force_constant_N_per_m": {"Ba": 111, "Cu": 182, "O": 103}, "rms_displacement_along_one_axis_at_298_K_Å": {"Ba": 0.08, "Cu": 0.076, "O": 0.094}, "rms_displacement_along_one_axis_at_0_K_Å": {"Ba": 0.035, "Cu": 0.04, "O": 0.062}, "rms_displacement_by_axis_at_298_K_Å": {"Ba": {"a": 0.08, "b": 0.082, "c": 0.079}, "Cu": {"a": 0.084, "b": 0.073, "c": 0.07}, "O": {"a": 0.106, "b": 0.089, "c": 0.084}}}, "structure": {"cell": {"a": 3.806, "b": 4.063, "c": 21.003}, "sites": [["Ba", "2a", 0, 0, 0], ["Ba", "4i", 0, 0, 0.1845], ["Cu", "4i", 0, 0, 0.4065], ["O", "2c", 0.5, 0.5, 0], ["O", "4i", 0, 0, 0.3147], ["O", "4j", 0.5, 0, 0.095]], "relaxed_in": "r²SCAN", "starting_structure": "a calculated one, made by putting other elements into a structure from the Materials Project or the Crystallography Open Database and relaxing it with the learned potential PET-OMat"}, "ground_state": {"method": "r²SCAN", "program": "dft", "energy_above_hull_meV_per_atom": 26, "magnetic_order": "antiferromagnetic"}, "notes_on_the_results": {"notes": ["The zone's boundary is listed only where a wave doubles the cell. The softest mode there has 63% of its kinetic energy on Ba, 24% on Cu and 13% on O, and moves the atoms mostly along a.", "The spectrum has no gap wider than 6 cm⁻¹.", "The forces are those of its calculated antiferromagnetic order at 0 K.", "The remaining notes are on the crystal's structure and ground state.", "Without a U, the gap in r²SCAN of a compound with moments on an open d shell can be several times too narrow."]}, "run_times": {"this_property": ["r²SCAN single point, 74 runs (spin-polarised): from 31 s (20 atoms, 160 k-points) to 6.0 min (40 atoms, 80 k-points) on 16 vCPUs, summing to 99 min.", "r²SCAN single point, 47 runs (40 atoms, 80 k-points, spin-polarised): 88 s to 5.7 min each on 16 vCPUs, summing to 1.7 h.", "PBEsol+U single point, 4 runs (20 atoms, spin-polarised): from 10 s (24 k-points, light settings) to 14 s (32 k-points) on 4 vCPUs (AMD EPYC), summing to 49 s.", "PBEsol+U single point, 2 runs (20 atoms, spin-polarised): 23 s (160 k-points) and 36 s (135 k-points) on 16 vCPUs (AMD EPYC).", "PBEsol+U search for the lowest filling of the orbitals, 2 runs (20 atoms, 10 k-points, spin-polarised, light settings): 8 to 11 s each on 4 vCPUs (AMD EPYC).", "PBEsol+U relaxation (20 atoms, 64 k-points, spin-polarised, 6 steps): 20 s on 16 vCPUs (AMD EPYC).", "PBEsol+U single point with band energies, 3 runs (20 atoms, 135 k-points, spin-polarised): from 19 s (bands at 30 k-points) to 36 s (bands at 126 k-points) on 16 vCPUs (AMD EPYC), summing to 77 s.", "PBEsol+U DFPT permittivity and Born charges with their ground state (20 atoms, 72 k-points, 144-point k-mesh for the field's response in a reduced basis, spin-polarised): 6.9 min on 16 vCPUs (AMD EPYC).", "phonopy, phonon spectrum and thermal properties from given force constants (10 atoms): 3 s on 4 vCPUs (AMD EPYC).", "phonopy, phonon density of states from given force constants (10 atoms): 3 s on 4 vCPUs (AMD EPYC).", "phonopy, phonon dispersion from given force constants (10 atoms): 1 s on 4 vCPUs (Intel Xeon).", "Together these used 56 vCPU-hours."]}}